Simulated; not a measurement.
{"formula": "BaAg2MgV2O8", "space_group": "P-3", "property": "Bader charges", "method": {"name": "r²SCAN, with Bader's analysis of the density", "program": "our DFT code", "known_error": "In our tests on over 100 crystals, our DFT code's and VASP's mean charges of an element differed by 0.01 e in the median, and by about 0.3 e at most, in perchlorates, where our DFT code's match a calculation with all the electrons."}, "notes": ["Sites are numbered by element in the order of the structure's list, and are given only where an element's atoms differ by 0.05 e or more.", "A Bader charge is not an oxidation state: in a salt it's usually smaller, and in an alloy it also counts how the atoms share the space.", "Our own script averages the atoms' charges, and gives any maximum of the density on a bond between two like atoms of a non-metal or metalloid to those atoms.", "The remaining notes are on the crystal's structure and ground state.", "r²SCAN puts Cu's and Ag's filled d levels too high, so such a compound's gap is typically 0.8 to 1.5 eV too narrow, and can close."], "structure": {"cell": {"a": 5.509, "c": 7.215}, "sites": [["Ag", "2d", "1/3", "2/3", 0.3174], ["Ba", "1a", 0, 0, 0], ["Mg", "1b", 0, 0, 0.5], ["V", "2d", "1/3", "2/3", 0.7489], ["O", "2d", "1/3", "2/3", 0.9815], ["O", "6g", 0.0897, 0.3332, 0.6757]], "relaxed_in": "r²SCAN", "starting_structure": "a calculated one from the Materials Cloud three-dimensional crystals database, as copied in the data set Massive Atomic Diversity"}, "values": {"mean_charges_e": {"Ag": 0.68, "Ba": 1.66, "Mg": 1.77, "V": 2.22, "O": -1.16}, "charges_of_unlike_sites_e": {"O1": -1.07, "O2": -1.18}, "mean_basin_volumes_Å3": {"Ag": 17.9, "Ba": 23.8, "Mg": 4.6, "V": 7.2, "O": 13.9}}, "ground_state": {"method": "r²SCAN", "program": "our DFT code", "energy_above_hull_meV_per_atom": 0, "magnetic_order": "none"}, "run_times": {"this_property": ["Our DFT code, r²SCAN single point with Bader charges (14 atoms, 192 k-points): 13 s on 4 vCPUs (AMD EPYC)."]}}